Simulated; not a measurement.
{"formula": "La15YIn4", "space_group": "P4/mmm", "property": "Bader charges", "method": {"name": "r²SCAN, with Bader's analysis of the density", "program": "our DFT code", "known_error": "In our tests on over 100 crystals, our DFT code's and VASP's mean charges of an element differed by 0.01 e in the median, and by about 0.3 e at most, in perchlorates, where our DFT code's match a calculation with all the electrons."}, "notes": ["Sites are numbered by element in the order of the structure's list, and are given only where an element's atoms differ by 0.05 e or more.", "A Bader charge is not an oxidation state: in a salt it's usually smaller, and in an alloy it also counts how the atoms share the space.", "Our own script averages the atoms' charges, and gives any maximum of the density on a bond between two like atoms of a non-metal or metalloid to those atoms.", "The remaining notes are on the crystal's structure and ground state.", "r²SCAN can give a metal moments that are too large, or that the real one lacks, and can choose the wrong order."], "caution": "Some of these results are doubtful; see the notes after them.", "structure": {"cell": {"a": 5.117, "c": 25.689}, "sites": [["La", "1a", 0, 0, 0], ["La", "2e", 0, 0.5, 0.5], ["La", "2g", 0, 0, 0.2045], ["La", "2g", 0, 0, 0.4045], ["La", "4i", 0, 0.5, 0.1063], ["La", "4i", 0, 0.5, 0.3039], ["Y", "1c", 0.5, 0.5, 0], ["In", "2h", 0.5, 0.5, 0.2066], ["In", "2h", 0.5, 0.5, 0.4018]], "relaxed_in": "r²SCAN", "starting_structure": "a calculated one from the Alexandria database"}, "values": {"mean_charges_e": null}, "ground_state": {"method": "r²SCAN", "program": "our DFT code", "energy_above_hull_meV_per_atom": 16, "magnetic_order": "antiferromagnetic"}, "notes_on_the_results": {"notes": ["A run for this analysis departs from the ground state's: a moment differs by 0.25 μB. So one of the two isn't converged, or they are in different states. For that reason its figures, which follow, don't count as the crystal's values.", "Bader charges, in e, as each element's mean: La +0.45, Y +0.07 and In −1.71.", "Where an element's atoms differ, their charges by site are: La1 −0.01, La2 +0.56, La3 +0.51, La4 +0.57, La5 +0.27, La6 +0.61, In1 −1.68 and In2 −1.74.", "The atoms' regions have mean volumes, in Å³, of: La 31.6, Y 33.2 and In 41.2."]}, "run_times": {"this_property": ["Our DFT code, r²SCAN single point with Bader charges, 2 runs (40 atoms, 200 k-points, spin-polarised): 12 to 13 min each on 16 vCPUs (AMD EPYC)."]}}